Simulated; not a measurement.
{"formula": "C14H12CdN8S2", "space_group": "P-1", "property": "Seebeck coefficient against doping and temperature", "of": {"carriers": "electrons"}, "method": {"name": "Boltzmann equation at a constant relaxation time, on HSE06's bands with spin–orbit coupling, as our own script fitted them to its levels and r²SCAN's", "program": "The DFT code and BoltzTraP2 26.3.1", "known_error": "In our only tests with gaps over 1 eV in r²SCAN, on three oxides and TiCoSb, whose gaps reach 2.2 eV, it fell short of all 14 measured coefficients, typically by a third. Our checks add no k-points between the lines that a note describes, so a value can occasionally be off by several times what they show, above all where many bands cross near an edge, as in a supercell."}, "notes": ["Each mass is that of one parabolic band with as many electrons and the same conductivity or Seebeck coefficient.", "While one sign of carrier conducts, the coefficient depends on how the relaxation time changes with energy, and not on its length. The second set of values has scattering in proportion to the density of states, which in doped crystals missed measurements by more, nearly always falling short, and sometimes had the wrong sign.", "The highest power factor is sought among the dopings of 10¹⁷ to 10²¹ per cm³ that give the coefficient the carriers' own sign, and leave the Fermi level within 0.5 eV of the gap.", "Doping only moves the Fermi level in the static crystal's bands, which is crude at 10²¹ per cm³. Phonon drag and polarons are left out, and whether the crystal can be so doped or so heated isn't calculated.", "The remaining notes are on the crystal's structure and ground state.", "The gap in r²SCAN+rVV10 is typically 20 to 30% too narrow, by our tests."], "caution": "Some of these results are doubtful; see the notes after them.", "structure": {"cell": {"a": 5.959, "b": 7.328, "c": 10.306, "alpha": 70.77, "beta": 81.74, "gamma": 84.43}, "sites": [["Cd", "1a", 0, 0, 0], ["C", "2i", 0.1018, 0.2002, 0.3646], ["C", "2i", 0.1175, 0.1133, 0.2612], ["C", "2i", 0.2196, 0.7328, 0.8048], ["C", "2i", 0.2319, 0.6452, 0.703], ["C", "2i", 0.2733, 0.2885, 0.5461], ["C", "2i", 0.2771, 0.162, 0.4589], ["C", "2i", 0.5009, 0.2249, 0.8837], ["N", "2i", 0.0433, 0.8532, 0.8223], ["N", "2i", 0.0735, 0.6778, 0.6187], ["N", "2i", 0.319, 0.1648, 0.9096], ["N", "2i", 0.4196, 0.0179, 0.4554], ["H", "2i", 0.1236, 0.2634, 0.6236], ["H", "2i", 0.2607, 0.016, 0.2471], ["H", "2i", 0.252, 0.4403, 0.4834], ["H", "2i", 0.35, 0.7057, 0.8732], ["H", "2i", 0.375, 0.5472, 0.6893], ["H", "2i", 0.4258, 0.2608, 0.5976], ["S", "2i", 0.2485, 0.6853, 0.1584]], "relaxed_in": "r²SCAN+rVV10", "starting_structure": "a measured one from the Crystallography Open Database"}, "values": {"net_doping_per_cm3": [1e+18, 1e+19, 1e+20, 1e+21], "seebeck_coefficient_microvolt_per_K": {"300 K": [-703, -505, -306, -106], "600 K": [-738, -539, -340, -132], "900 K": [-745, -546, -346, -135]}, "seebeck_coefficient_with_scattering_by_density_of_states_microvolt_per_K": {"300 K": [-708, -509, -311, -121], "600 K": [-756, -557, -358, -155], "900 K": [-762, -564, -364, -154]}, "seebeck_coefficient_by_axis_microvolt_per_K": {"best conducting": {"300 K": [-703, -504, -306, -113], "600 K": [-745, -546, -348, -142], "900 K": [-752, -553, -354, -142]}, "second": {"300 K": [-709, -510, -310, -85], "600 K": [-718, -519, -319, -100], "900 K": [-722, -523, -323, -107]}, "third": {"300 K": [-662, -463, -264, -60], "600 K": [-697, -498, -299, null], "900 K": [null, null, null, null]}}, "conductivity_over_relaxation_time_1e18_per_ohm_m_s": {"300 K": [0.0043, 0.043, 0.43, 3.9], "600 K": [0.0036, 0.035, 0.35, 3.2], "900 K": [0.003, 0.03, 0.29, 2.6]}, "conductivity_over_relaxation_time_by_axis_1e18_per_ohm_m_s": {"best conducting": {"300 K": [0.0094, 0.093, 0.93, 8.5], "600 K": [0.0079, 0.079, 0.79, 7.4], "900 K": [0.0069, 0.069, 0.68, 6.3]}, "second": {"300 K": [0.0033, 0.033, 0.33, 2.8], "600 K": [0.0025, 0.025, 0.25, 2.0], "900 K": [0.0019, 0.019, 0.19, 1.5]}, "third": {"300 K": [0.00031, 0.0031, 0.03, 0.19], "600 K": [0.00018, 0.0018, 0.018, null], "900 K": [null, null, null, null]}}, "fermi_level_above_the_conduction_band_bottom_eV": {"300 K": [-0.16, -0.1, -0.04, 0.04], "600 K": [-0.36, -0.24, -0.12, 0.02], "900 K": [-0.57, -0.39, -0.21, -0.01]}, "conductivity_mass_in_electron_masses": {"300 K": [6.5, 6.5, 6.6, 7.3], "600 K": [7.9, 7.9, 8.0, 8.9], "900 K": [9.5, 9.5, 9.6, 11]}, "seebeck_mass_in_electron_masses": {"300 K": [5.1, 5.1, 5.0, 3.8], "600 K": [3.3, 3.3, 3.2, 2.6], "900 K": [2.3, 2.3, 2.3, 1.8]}, "highest_power_factor_over_relaxation_time_1e10_W_per_m_K2_s": {"300 K": 5.7, "600 K": 6.6, "900 K": 5.7}, "doping_at_that_power_factor_per_cm3": {"300 K": 4e+20, "600 K": 5e+20, "900 K": 5e+20}, "seebeck_coefficient_at_that_power_factor_microvolt_per_K": {"300 K": -182, "600 K": -194, "900 K": -199}, "gap_of_these_bands_eV": 2.99}, "ground_state": {"method": "r²SCAN+rVV10", "program": "dft", "energy_above_hull_meV_per_atom": 273, "magnetic_order": "none"}, "notes_on_the_results": {"notes": ["The electrons are so heavy that they may hop rather than move in bands, which the calculation assumes.", "The bands are r²SCAN's, corrected by a fit to HSE06's own levels at 49 k-points. Near the edges the fit misses a point that is left out of it by about 8 meV, on average.", "The bands have a gap of 2.99 eV, against a gap of 2.08 eV in r²SCAN with spin–orbit coupling.", "Within 0.3 eV of their bottom, the conduction bands have minima at the zone-boundary point k = (0.5, 0.5, 0) (one valley). Here k is in the reciprocal axes of the conventional cell. Valleys with a barrier of under 15 meV between them count as one. Where two bands cross, the interpolation can make the crossing look like a valley.", "The sums count the calculated bands' states within 1.2 eV of the band edges, with BoltzTraP2's limit on the Fermi function's argument (fd._FD_XMAX) set to 60. For the second set, our script finds the mean squared velocity at each energy in bins of 0.005 meV, on up to eight randomly shifted k-meshes.", "BoltzTraP2 interpolated the bands from 458 k-points that symmetry leaves distinct, and misses further points near the edges by about 1 meV. The crystal's lattice planes lie up to 9.7 Å apart, so each k-point near a band edge was put on a line of 12 across the zone, at right angles to those planes. As a check, the sums were repeated with lines of half as many, and with a Fourier series that is smoother from one line to the next, each time with other random shifts. That changes the given tables of Seebeck coefficients and conductivities by 1% or less, with a coefficient's size taken as at least 86 μV/K and at most 500. The values along an axis are null wherever it conducts under 2% as well as the best, since the fit's errors of a few meV can exceed the bands' own dispersion along it.", "The values without an axis are for grains of all orientations side by side. In so low a symmetry the axes are the conductivity's principal ones, which are found anew at each doping and temperature. It can conduct under 5% as well along the third as it does at best, so the coefficient there is of little use.", "The remaining notes are on the crystal's structure and ground state.", "Its volume ends 5% smaller than in the measured structure from which it began. The calculation leaves out thermal and zero-point expansion."]}, "run_times": {"this_property": ["r²SCAN single point, 2 runs (37 atoms): 6 s (24 k-points) and 11 s (105 k-points) on 16 vCPUs (AMD EPYC).", "r²SCAN single point with band energies, 2 runs (37 atoms, 24 k-points): 12 s (bands at 46 k-points) and 21 s (bands at 106 k-points) on 16 vCPUs (AMD EPYC).", "r²SCAN+SOC single point with band energies, 4 runs (37 atoms, 24 k-points): from 20 s (bands at 7 k-points) to 51 s (bands at 62 k-points) on 16 vCPUs (AMD EPYC), summing to 2.8 min.", "Gaussian-process model of a hybrid's correction to the bands, 4 runs: 1 to 2 s each on 4 vCPUs (AMD EPYC), summing to 7 s.", "HSE06+SOC single point with band energies, 3 runs (37 atoms, 12 k-points, light settings): from 60 s to 2.9 min (both of those: bands at 12 k-points) on 32 vCPUs, summing to 5.3 min.", "r²SCAN+SOC single point with band energies, 3 runs (37 atoms, 24 k-points): from 2.3 min (bands at 104 k-points) to 2.9 min (bands at 105 k-points) on 16 vCPUs (Intel Xeon), summing to 7.7 min.", "BoltzTraP2, band interpolation and Boltzmann transport, 3 runs (37 atoms, 11 bands): from 12 s (230 irreducible k-points) to 19 s (458 irreducible k-points) on 4 vCPUs (AMD EPYC), summing to 45 s.", "BoltzTraP2, band interpolation and search for valleys (37 atoms, 11 bands, 151 irreducible k-points): 3 s on 4 vCPUs (AMD EPYC).", "Together these used 5.9 vCPU-hours."]}}